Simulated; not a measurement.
{"formula": "C17H26N2O9", "space_group": "P1", "property": "band gap", "method": {"name": "HSE06, without phonons or spin–orbit coupling, but for the values that name the coupling", "program": "dft", "known_error": "In our tests on crystals of molecules or rare-gas atoms, HSE06's gap was 2 to 4.6 eV narrower than our G₀W₀'s and 3.8 narrower than one measured band gap, though 0.3 above one edge of absorption."}, "notes": ["Coordinates of k are in the reciprocal axes of the conventional cell."], "structure": {"cell": {"a": 4.906, "b": 9.18, "c": 10.424, "alpha": 87.7, "beta": 80.84, "gamma": 85.98}, "sites": [["C", "1a", 0, 0, 0], ["C", "1a", 0.0288, 0.7558, 0.6588], ["C", "1a", 0.1273, 0.8571, 0.7508], ["C", "1a", 0.1624, 0.7729, 0.8775], ["C", "1a", 0.2143, 0.8715, 0.9849], ["C", "1a", 0.2425, 0.162, 0.8237], ["C", "1a", 0.3076, 0.3582, 0.5043], ["C", "1a", 0.2916, 0.6219, 0.2667], ["C", "1a", 0.3847, 0.2513, 0.6064], ["C", "1a", 0.3945, 0.5368, 0.9043], ["C", "1a", 0.384, 0.7112, 0.1468], ["C", "1a", 0.6584, 0.4485, 0.8625], ["C", "1a", 0.7153, 0.9063, 0.378], ["C", "1a", 0.7808, 0.7986, 0.482], ["C", "1a", 0.8421, 0.187, 0.1577], ["C", "1a", 0.9251, 0.2981, 0.2434], ["C", "1a", 0.983, 0.0801, 0.8693], ["H", "1a", 0.0912, 0.3979, 0.5242], ["H", "1a", 0.1489, 0.2982, 0.235], ["H", "1a", 0.0674, 0.6226, 0.2896], ["H", "1a", 0.1861, 0.6692, 0.6276], ["H", "1a", 0.2476, 0.1166, 0.1082], ["H", "1a", 0.3534, 0.3068, 0.4103], ["H", "1a", 0.2783, 0.2339, 0.8993], ["H", "1a", 0.331, 0.8946, 0.7062], ["H", "1a", 0.4384, 0.4506, 0.5006], ["H", "1a", 0.4256, 0.0891, 0.7956], ["H", "1a", 0.378, 0.5105, 0.2496], ["H", "1a", 0.4271, 0.9052, 0.9644], ["H", "1a", 0.3783, 0.6615, 0.3481], ["H", "1a", 0.4916, 0.9304, 0.3915], ["H", "1a", 0.6414, 0.3874, 0.7766], ["H", "1a", 0.6946, 0.3722, 0.9415], ["H", "1a", 0.778, 0.8574, 0.2831], ["H", "1a", 0.8329, 0.5161, 0.8382], ["H", "1a", 0.8079, 0.1608, 0.8856], ["H", "1a", 0.7995, 0.9555, 0.0334], ["H", "1a", 0.8437, 0.4058, 0.2139], ["H", "1a", 0.8362, 0.7105, 0.7041], ["H", "1a", 0.8721, 0.0272, 0.6969], ["H", "1a", 0.8345, 0.2751, 0.3443], ["H", "1a", 0.8183, 1.0066, 0.3817], ["H", "1a", 0.9787, 0.7142, 0.9145], ["O", "1a", 0.193, 0.255, 0.7138], ["O", "1a", 0.2004, 0.4949, 0.9797], ["O", "1a", 0.1716, 0.7919, 0.1077], ["O", "1a", 0.3986, 0.6707, 0.8456], ["O", "1a", 0.5974, 0.1736, 0.5951], ["O", "1a", 0.5979, 0.1778, 0.1435], ["O", "1a", 0.6202, 0.7108, 0.0911], ["O", "1a", 0.6742, 0.6833, 0.5071], ["O", "1a", 0.9747, 0.8439, 0.5464], ["N", "1a", 0.0502, 0.0989, 0.0971], ["N", "1a", 0.917, 0.9758, 0.7798]], "relaxed_in": "r²SCAN+rVV10", "starting_structure": "a measured one from the Crystallography Open Database"}, "values": {"band_gap_eV": 5.85, "gap_type": "direct", "valence_top_at": "zone-boundary point k = (0.5, 0.5, 0.5)", "conduction_bottom_at": "zone-boundary point k = (0.5, 0.5, 0.5)", "least_direct_gap_eV": 5.85, "band_gap_with_spin_orbit_eV": 5.85}, "ground_state": {"method": "r²SCAN+rVV10", "program": "dft", "energy_above_hull_meV_per_atom": 171, "band_gap_eV": 4.67, "magnetic_order": "none"}, "notes_on_the_results": {"notes": ["The valence bands are as high at the zone-boundary point k = (0.5, 0.5, 0), to within 0.01 eV.", "The conduction bands are as low at a point near k = (0.2, 0.39, 0.24), to within 0.01 eV.", "Spin–orbit coupling doesn't change the gap in r²SCAN on this structure, and so is taken not to change HSE06's.", "The remaining notes are on the crystal's structure and ground state.", "Its volume ends 11% smaller than in the measured structure from which it began. The calculation leaves out thermal and zero-point expansion."]}, "run_times": {"this_property": ["HSE06 single point with band energies (54 atoms, 12 k-points, bands at 6 k-points): 55 s on 16 vCPUs (Intel Xeon).", "r²SCAN single point, 2 runs (54 atoms): 15 s (84 k-points) and 16 s (24 k-points) on 16 vCPUs.", "r²SCAN single point with band energies, 2 runs (54 atoms, 24 k-points): 17 s (bands at 45 k-points) and 35 s (bands at 114 k-points) on 16 vCPUs (AMD EPYC).", "r²SCAN+SOC single point with band energies (54 atoms, 24 k-points, with a search for the band edges over many further k-points): 1.9 min on 16 vCPUs (AMD EPYC).", "Together these used 67 vCPU-minutes.", "Of these, the runs added for a study of the band edges with spin–orbit coupling (methods run: r²SCAN, r²SCAN+SOC) used 53 vCPU-minutes.", "A calculation may also rest on runs that weren't added for it."]}}